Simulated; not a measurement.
{"formula": "SrYAgTe2S", "space_group": "Cmcm", "property": "phonon spectrum", "method": {"name": "harmonic phonons by finite displacements in r²SCAN+rVV10", "program": "The DFT code for the forces and phonopy 4.13 for the interpolation, with our own scripts for the force constants and sums", "known_error": "In our tests of r²SCAN on insulators without moments, the highest optical frequency at Γ, without any longitudinal shift, was typically 1.3% from the measured one (91 crystals) and the entropy at 298 K 1.2% (62), with nine in ten within about 6 and 4%, but one soft polar mode was 30% too low."}, "notes": ["The force constants are from frozen waves at 6 distinct wavevectors, on a superlattice that is at least 8 Å across.", "The LO–TO splitting is from Born charges and ε∞ found by perturbation theory with r²SCAN.", "The optical frequencies at Γ are without the shift of the longitudinal modes.", "On a superlattice under 10 Å across the displacements may be off by 5% or more, since it has few of the long waves on which they rest.", "The sums over the modes are given whether or not the crystal survives to each temperature, and leave out anharmonicity and thermal expansion.", "An instability between the calculated wavevectors could be missed, as could a weak one to a uniform strain.", "The Debye temperature is that of a Debye spectrum with the same mean frequency, and can lie far from the usual one, which rests on the sound waves.", "The dispersion's lines are in the reciprocal axes of the conventional cell, and run from Γ up to the wave that doubles the primitive cell. A point with * is interpolated, which is least sure for the lowest branches, and can make a real mode imaginary. At ζ = 0 the longitudinal modes have their shift for that direction. On a superlattice under 10 Å across, a low mode with * can be off by half or more, as one was in our test of HfVGe.", "Wavevectors q are in the reciprocal axes of the conventional cell. After ≡ comes the shortest equivalent one.", "The values leave out spin–orbit coupling.", "The remaining notes are on the crystal's structure and ground state.", "r²SCAN+rVV10 puts Cu's and Ag's filled d levels too high, so such a compound's gap is typically 0.6 to 1.1 eV too narrow, and can close.", "With spin–orbit coupling a gap in r²SCAN+rVV10 is usually too narrow, so it needn't be nearer the real one than the gap without."], "structure": {"cell": {"a": 4.334, "b": 14.421, "c": 10.567}, "sites": [["Ag", "4c", 0, 0.4815, 0.25], ["Sr", "4c", 0, 0.7283, 0.25], ["Y", "4a", 0, 0, 0], ["Te", "8f", 0, 0.353, 0.0559], ["S", "4c", 0, 0.0768, 0.25]], "relaxed_in": "r²SCAN+rVV10", "starting_structure": "a calculated one from the Open Quantum Materials Database"}, "values": {"has_imaginary_modes": false, "highest_frequency_cm-1": 270, "optical_frequencies_at_gamma_cm-1": [50, 50, 56, 60, 64, 66, 72, 79, 84, 87, 89, 92, 98, 100, 100, 102, 111, 121, 125, 128, 131, 134, 148, 152, 157, 166, 175, 179, 218, 219, 226, 239, 240], "highest_longitudinal_frequency_at_gamma_cm-1": 264, "frequencies_at_zone_boundary_cm-1": {"q = (0, 0, 1/2)": [31, 31, 33, 33, 57, 57, 59, 59, 65, 65, 78, 78, 91, 91, 98, 98, 103, 103, 108, 108, 118, 118, 132, 132, 147, 147, 154, 154, 172, 172, 216, 216, 229, 229, 240, 240], "q = (1, 0, 0) ≡ (0, 1, 0)": [41, 44, 49, 50, 50, 55, 57, 59, 59, 67, 76, 78, 86, 87, 87, 96, 98, 100, 104, 118, 127, 131, 132, 134, 134, 137, 148, 159, 170, 173, 186, 218, 222, 239, 240, 241], "q = (1, 0, 1/2) ≡ (0, 1, 1/2)": [47, 47, 47, 47, 53, 53, 56, 56, 67, 67, 79, 79, 92, 92, 93, 93, 94, 94, 110, 110, 124, 124, 132, 132, 135, 135, 151, 151, 176, 176, 204, 204, 233, 233, 240, 240], "q = (1/2, 1/2, 0)": [55, 57, 59, 62, 64, 68, 73, 74, 82, 82, 85, 85, 86, 88, 96, 99, 101, 108, 111, 115, 119, 131, 137, 137, 140, 142, 145, 146, 169, 173, 175, 212, 217, 221, 262, 269], "q = (1/2, 1/2, 1/2)": [57, 57, 62, 62, 65, 65, 72, 72, 83, 83, 85, 85, 90, 90, 98, 98, 104, 104, 112, 112, 125, 125, 136, 136, 139, 139, 147, 147, 173, 173, 196, 196, 219, 219, 265, 265]}, "dispersion_cm-1": {"(ζ, 0, 0)": {"ζ = 0": [0, 0, 0, 50, 50, 56, 60, 64, 66, 72, 79, 84, 89, 89, 92, 97, 100, 100, 102, 111, 121, 125, 128, 131, 147, 152, 157, 166, 167, 175, 179, 218, 219, 226, 239, 264], "ζ = 1/2*": [55, 58, 58, 63, 63, 68, 72, 74, 82, 83, 84, 86, 87, 90, 90, 100, 101, 109, 110, 115, 119, 133, 135, 137, 140, 142, 144, 147, 171, 171, 175, 212, 217, 221, 262, 269], "ζ = 1": [41, 44, 49, 50, 50, 55, 57, 59, 59, 67, 76, 78, 86, 87, 87, 96, 98, 100, 104, 118, 127, 131, 132, 134, 134, 137, 148, 159, 170, 173, 186, 218, 222, 239, 240, 241]}, "(0, ζ, 0)": {"ζ = 0": [0, 0, 0, 50, 50, 56, 60, 64, 66, 72, 79, 84, 87, 89, 92, 97, 100, 102, 111, 115, 121, 128, 131, 131, 134, 147, 152, 158, 166, 179, 180, 218, 226, 239, 240, 243], "ζ = 1/2*": [24, 27, 40, 52, 53, 54, 56, 60, 61, 70, 74, 80, 87, 89, 89, 93, 100, 105, 112, 114, 122, 131, 131, 132, 134, 143, 149, 159, 169, 176, 182, 220, 222, 239, 241, 241], "ζ = 1": [41, 44, 49, 50, 50, 55, 57, 59, 59, 67, 76, 78, 86, 87, 87, 96, 98, 100, 104, 118, 127, 131, 132, 134, 134, 137, 148, 159, 170, 173, 186, 218, 222, 239, 240, 241]}, "(0, 0, ζ)": {"ζ = 0": [0, 0, 0, 50, 53, 56, 60, 64, 66, 72, 79, 85, 87, 89, 92, 97, 100, 102, 102, 111, 121, 125, 131, 134, 147, 149, 152, 157, 166, 175, 218, 219, 226, 229, 239, 240], "ζ = 1/4*": [16, 17, 31, 43, 47, 58, 60, 64, 66, 73, 74, 83, 86, 94, 95, 96, 101, 102, 103, 110, 119, 123, 131, 133, 147, 148, 153, 155, 168, 174, 217, 217, 228, 230, 239, 240], "ζ = 1/2": [31, 31, 33, 33, 57, 57, 59, 59, 65, 65, 78, 78, 91, 91, 98, 98, 103, 103, 108, 108, 118, 118, 132, 132, 147, 147, 154, 154, 172, 172, 216, 216, 229, 229, 240, 240]}}, "density_of_states": {"bin_width_cm-1": 20, "percent_of_modes": [0, 1, 11, 15, 17, 13, 10, 10, 6, 2, 5, 4, 3, 2]}, "mean_frequency_cm-1": 121, "mean_frequency_by_element_cm-1": {"Ag": 87, "Sr": 96, "Y": 127, "Te": 102, "S": 213}, "debye_temperature_of_the_mean_frequency_K": 232, "widest_gap_cm-1": 0, "zero_point_energy_meV_per_atom": 22.5, "vibrational_free_energy_meV_per_atom": {"50 K": 21, "100 K": 15, "200 K": -11, "298 K": -49, "600 K": -209, "1000 K": -481}, "vibrational_entropy_J_per_K_mol_atoms": {"50 K": 6.5, "100 K": 17.3, "200 K": 32.2, "298 K": 41.7, "600 K": 58.8, "1000 K": 71.5}, "isochoric_heat_capacity_J_per_K_mol_atoms": {"50 K": 11.5, "100 K": 19.2, "200 K": 23.2, "298 K": 24.1, "600 K": 24.7, "1000 K": 24.9}, "isochoric_specific_heat_at_298_K_J_per_g_K": 0.253, "mean_on_site_force_constant_N_per_m": {"Ag": 60, "Sr": 51, "Y": 94, "Te": 88, "S": 90}, "rms_displacement_along_one_axis_at_298_K_Å": {"Ag": 0.123, "Sr": 0.11, "Y": 0.095, "Te": 0.096, "S": 0.098}, "rms_displacement_along_one_axis_at_0_K_Å": {"Ag": 0.047, "Sr": 0.047, "Y": 0.042, "Te": 0.039, "S": 0.053}, "rms_displacement_by_axis_at_298_K_Å": {"Ag": {"a": 0.13, "b": 0.12, "c": 0.119}, "Sr": {"a": 0.106, "b": 0.112, "c": 0.112}, "Y": {"a": 0.086, "b": 0.099, "c": 0.098}, "Te": {"a": 0.098, "b": 0.092, "c": 0.097}, "S": {"a": 0.094, "b": 0.104, "c": 0.096}}}, "ground_state": {"method": "r²SCAN+rVV10", "program": "dft", "energy_above_hull_meV_per_atom": 55, "magnetic_order": "none"}, "notes_on_the_results": {"notes": ["The zone's boundary is listed only where a wave doubles the cell. The softest mode there has 49% of its kinetic energy on Te, 18% on Ag, 15% on Y and 14% on Sr, and moves the atoms mostly along a.", "The spectrum has no gap wider than 6 cm⁻¹."]}, "run_times": {"this_property": ["r²SCAN+rVV10 single point (12 atoms, 96 k-points): 28 s on 4 vCPUs (AMD EPYC).", "r²SCAN+rVV10 single point, 55 runs: from 14 s (12 atoms, 96 k-points) to 44 s (24 atoms, 48 k-points) on 16 vCPUs (AMD EPYC), summing to 27 min.", "r²SCAN DFPT permittivity and Born charges with their ground state (12 atoms, 48 k-points, 162-point k-mesh for the density and further k-points of its own for the field's response): 90 s on 16 vCPUs (AMD EPYC).", "phonopy, phonon spectrum and thermal properties from given force constants (12 atoms): 5 s on 4 vCPUs (Intel Xeon).", "phonopy, phonon density of states from given force constants (12 atoms): 2 s on 4 vCPUs (Intel Xeon).", "phonopy, phonon dispersion from given force constants (12 atoms): 2 s on 4 vCPUs (Intel Xeon).", "Together these used 7.6 vCPU-hours."]}}